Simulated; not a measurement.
{"formula": "ThRu3Si2", "space_group": "P6/mmm", "property": "orbital make-up of the electronic states", "method": {"name": "r²SCAN, with Löwdin's projections of the states", "program": "our DFT code", "known_error": "In our tests on 61 crystals, our DFT code and VASP agreed within 0.05 eV on a centre and 1 point on a share nine times in ten, but another choice of orbitals often changes a share by 10 to 60% of itself, and typically moves a centre by 0.1 eV, or by 0.3 for an early metal's d and 0.7 for a metal's p."}, "notes": ["Our DFT code projects the states on free atoms' orbitals, made orthogonal by Löwdin's method, and our own script averages over energy, so counts and shares are approximate.", "A shell's centre is the mean energy of the middle 80% of its filled states, over all its element's atoms, and its marks are the means around their 10% and 90% points. Its count includes its share of the bonds, so a formally empty shell has one too.", "Energies are from the Fermi level, and states are counted down to −12 eV, or −17 for Th 6d and Si 3p. A shell may have gaps between its marks, so its centre is a mean and needn't be a level. Weight in a distant band can pull a mark far out, and the centre too.", "Densities of states are of both spins, and are converged to about 5%, except beside narrow peaks and in dips. Those at the Fermi level are averaged over about 0.1 eV, so beside a steep edge they take in its tail.", "The rest of the states lies in shells that aren't named, such as most elements' outer s, or in no orbital, as between the atoms. Most metals' empty p shells aren't projected on, so their neighbours' counts and shares take in part of that weight.", "The d shell of Th is wide enough to take in part of the neighbours' states, so its weight in the filled states and at the Fermi level can be too high.", "The f shell of Th is empty in the free atom, so its count is mixed in from other states, and its weight in the filled states and at the Fermi level depends much on the projection.", "These states are calculated without spin–orbit coupling, which would split Th 5f and Th 6d."], "values": {"filled_shells": {"Th 6d": {"electrons_per_atom": 2.6, "centre_eV": -2.6, "lower_mark_eV": -6.7, "upper_mark_eV": -0.6}, "Th 5f": {"electrons_per_atom": 0.6, "centre_eV": -1.67, "lower_mark_eV": -4.3, "upper_mark_eV": -0.3}, "Ru 4d": {"electrons_per_atom": 7.5, "centre_eV": -2.45, "lower_mark_eV": -5.3, "upper_mark_eV": -0.5}, "Si 3p": {"electrons_per_atom": 2.6, "centre_eV": -3.96, "lower_mark_eV": -6.0, "upper_mark_eV": -1.2}}, "states_at_the_fermi_level_per_eV_per_atom": 0.52, "mean_states_per_eV_per_atom_in_ranges_from_the_fermi_level": {"−1.5 to 0 eV": 1.09, "−0.3 to 0 eV": 0.82, "0 to 0.3 eV": 0.43, "0 to 1.5 eV": 0.41}, "shares_at_the_fermi_level_percent": {"Ru 4d": 67, "Si 3p": 11, "Th 6d": 9, "Th 5f": 5, "the rest": 8}, "states_at_the_fermi_level_per_eV_per_atom_of_its_element": {"Th 6d": 0.29, "Th 5f": 0.15, "Ru 4d": 0.69, "Si 3p": 0.17}}, "structure": {"cell": {"a": 5.635, "c": 3.57}, "sites": [["Th", "1a", 0, 0, 0], ["Ru", "3g", 0.5, 0, 0.5], ["Si", "2c", "1/3", "2/3", 0]], "relaxed_in": "r²SCAN", "starting_structure": "a calculated one from the Materials Project"}, "ground_state": {"method": "r²SCAN", "program": "our DFT code", "energy_above_hull_meV_per_atom": 56, "magnetic_order": "none"}, "notes_on_the_results": {"notes": ["Within 1.5 eV of the Fermi level the density of states, per eV and atom and averaged over about 0.1 eV, is highest (1.38) at −1.05 eV. It stays above half of that from −2.08 to −0.08 eV, which reaches beyond those 1.5 eV. Within 1.5 eV of the Fermi level it is lowest (0.30) at +0.50 eV."]}, "run_times": {"this_property": ["Our DFT code, r²SCAN single point with density of states (6 atoms, 490 k-points, 3,528-point k-mesh for the density of states): 23 s on 4 vCPUs (AMD EPYC)."]}}